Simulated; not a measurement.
{"material": "amorphous SiO₂/largely crystalline HfO₂ with an oxide layer of 75% Al and 25% Ga", "family": "dipole layers between amorphous silica and largely crystalline hafnia", "design": {"dopant": "Ga", "codopant": "Al", "share": 75}, "added_cations_1e14_per_cm2": {"Al": 5.44, "Ga": 1.81}, "method": "Learned potentials made this structure. NEP89 quenched the two films, and PET-MAD relaxed them, and then, with every mass set to 25 u, melted the middle of the stack at 5000 K, held it at 3200 K for 4.5 ps, cooled it to 1400 K in 9 ps and then to 100 K, and relaxed it. r²SCAN at 500 eV (PAW, Γ point, dipole correction) then relaxed it for up to 12 steps, towards 0.12 eV/Å. Atoms tagged 0 stayed where the potentials put them, and those tagged 2 moved as one body. The undoped stacks' and crystalline oxides' values were calculated beforehand in the DFT code, with the same PAW files. A threshold shift is the vacuum step of a blank, which is the same stack with a layer of HfO₂, less this stack's.", "check_against_measurements": "This method missed its check: for six elements, differences between mean shifts were 0.32 V off, where 0.25 was allowed and predicting no change gives 0.44. That supports a large change's direction, and not its size. The other quantities are unchecked. Measured with Al alone, in other stacks: +40 mV for each 10¹⁴/cm² (Suarez-Segovia et al., IEEE Electron Device Letters), and +0.12 V for 0.56 nm of its oxide (Zheng et al., IEEE Transactions on Electron Devices, 2022). No measured shift was compared for Ga.", "limits": "There is no silicon channel, gate metal or fixed charge, and the layer was put at the interface by hand. The potentials have no explicit long-range electrostatics. PET-MAD's energies favour large dipoles more than r²SCAN's do, so it probably exaggerates differences between layers. The slab's free faces can set its gap. The melt's height is fixed by an assumed volume for each oxide, which the added thickness mostly repeats.", "note": "This is one small glass. Its step scatters from glass to glass by 0.6 to 1.2 V, depending on the layer, so only the mean of many is a prediction. A state's shares are as the DFT code divides it among the atoms, and another division would give other shares.", "zero_of_the_shifts": "The blank only adds HfO₂ to HfO₂, which should shift nothing, yet its vacuum step lies 0.26 ± 0.05 V from that of the stack with no layer, for an unknown cause. So the zero of these shifts is unsure by about that much, and those from the blank were mostly more negative than the measured ones.", "threshold_shift_of_all_cells_V": {"mean": 0.193, "standard_error": 0.076, "cells": 128, "mean_from_the_stack_with_no_layer": 0.458}, "r2SCAN": {"vacuum_step_hafnia_less_silica_eV": -2.305, "slab_gap_eV": 3.469, "highest_filled_state_shares": {"O": 0.96, "Si": 0.02, "Hf": 0.0, "Ga": 0.0, "Al": 0.02}, "lowest_empty_state_shares": {"O": 0.4, "Si": 0.0, "Hf": 0.6, "Ga": 0.0, "Al": 0.0}, "threshold_shift_V": 0.882, "largest_force_left_eV_per_angstrom": 0.094, "dopants": {"Al": {"effective_coordination_number": 3.81, "oxygen_bond_angstrom": 1.765, "share_of_its_oxygens_on_Si": 0.55, "share_of_its_oxygens_on_Hf": 0.35}, "Ga": {"effective_coordination_number": 3.84, "oxygen_bond_angstrom": 1.859, "share_of_its_oxygens_on_Si": 0.43, "share_of_its_oxygens_on_Hf": 0.29}}, "Si_O_Si_bridges": 41, "oxygens_on_one_Si": 14, "O_O_bonds": 0}, "structure_from_the_learned_potentials": {"cell_angstrom": [10.5, 10.5, 29.0], "elements": "O O Si O O O O O O Si Si O Si Si Si O O O Si O O O Si O O O Si Si O O Si O O O Si O Si O O Si O O O O O Si O Si O Si Si O O Si Si Si O O O O O Si O O O O Si Si O O O O Hf Hf O Hf O O Hf O Hf O O Hf Hf O Hf O Hf O O O O O O Hf O O O O O Hf O Hf O O Hf Hf O O Hf O O O O O O O O O Hf O O O O Hf O O Hf Hf Hf O O Hf O Hf Hf O O O O O Hf O O Ga Al Al O O Al O O O Al O O O O Ga O Al O Al", "tags": "10000100011111010100010000011110100100011101110110011100100100010010101011121212111122212122221111112211112121212221212212112212111122222222112211111111111111111111", "positions_angstrom": [[4.959, 4.618, 10.314], [2.27, 1.735, 8.6], [4.449, 5.534, 6.402], [8.019, 7.15, 5.409], [8.524, 3.012, 6.634], [0.448, 4.446, 10.712], [5.318, 6.712, 5.661], [0.569, 9.319, 8.849], [6.514, 10.289, 7.9], [3.067, 0.822, 9.724], [1.527, 8.955, 16.406], [5.837, 9.138, 9.917], [10.017, 0.666, 11.962], [2.167, 1.263, 12.707], [6.81, 8.898, 8.717], [8.764, 1.34, 12.771], [5.598, 1.404, 6.036], [8.382, 8.889, 9.34], [6.651, 0.181, 6.301], [6.735, 7.722, 7.607], [9.37, 0.597, 8.053], [7.57, 7.757, 11.605], [8.494, 4.187, 7.746], [1.124, 5.967, 8.525], [9.398, 8.479, 7.1], [2.342, 7.92, 7.378], [1.857, 1.486, 7.012], [9.842, 3.305, 10.369], [4.606, 0.991, 10.194], [1.894, 10.13, 17.496], [7.645, 2.153, 11.918], [7.057, 4.287, 8.447], [3.842, 5.092, 12.744], [2.818, 5.676, 6.308], [5.484, 4.293, 8.791], [5.611, 9.671, 12.186], [4.62, 2.615, 6.534], [8.17, 0.663, 5.865], [8.886, 5.684, 7.33], [6.076, 8.058, 12.19], [3.478, 0.679, 13.411], [4.988, 7.057, 11.443], [1.88, 10.378, 6.78], [6.109, 7.838, 13.765], [10.306, 1.786, 10.758], [1.023, 5.901, 10.176], [4.791, 5.529, 7.997], [4.091, 5.703, 11.281], [1.876, 7.414, 17.15], [1.972, 9.331, 8.013], [1.638, 6.504, 7.058], [8.382, 3.391, 11.132], [9.71, 9.712, 11.417], [6.383, 3.52, 14.313], [9.27, 1.555, 6.73], [6.573, 7.714, 5.987], [10.428, 7.009, 10.66], [0.367, 1.914, 6.453], [4.869, 4.063, 5.802], [6.999, 1.059, 10.885], [4.868, 2.918, 8.136], [9.285, 6.987, 6.448], [3.149, 9.836, 9.005], [6.506, 2.731, 12.897], [9.59, 3.572, 8.774], [6.321, 9.27, 5.515], [5.734, 0.031, 10.834], [9.541, 9.507, 8.356], [2.295, 1.091, 11.099], [3.066, 2.214, 6.214], [2.589, 6.042, 10.659], [0.346, 6.641, 6.056], [5.259, 3.961, 19.314], [8.529, 5.019, 19.398], [10.417, 8.579, 19.035], [3.097, 0.659, 22.054], [8.386, 1.757, 17.47], [8.346, 9.751, 21.575], [4.442, 9.182, 19.464], [6.595, 7.346, 23.588], [8.522, 1.913, 19.433], [5.303, 2.355, 17.925], [7.131, 3.287, 19.666], [6.479, 0.792, 17.212], [10.096, 5.907, 22.065], [3.092, 4.533, 23.538], [8.35, 3.242, 23.161], [2.777, 8.808, 15.402], [4.848, 8.494, 23.159], [6.323, 8.363, 19.609], [1.348, 7.023, 21.772], [4.845, 1.777, 21.768], [4.847, 7.025, 21.77], [3.094, 9.783, 23.522], [9.998, 6.318, 16.055], [8.255, 9.127, 19.472], [1.169, 4.98, 17.997], [9.854, 0.407, 19.955], [5.655, 0.658, 15.513], [10.259, 5.941, 20.002], [10.095, 7.345, 23.588], [3.097, 5.906, 22.065], [3.177, 0.392, 19.927], [1.428, 3.755, 19.549], [2.812, 1.92, 16.08], [8.453, 4.536, 17.543], [6.596, 5.909, 22.062], [3.348, 1.519, 18.056], [10.1, 2.092, 23.581], [3.383, 3.152, 19.354], [8.347, 8.497, 23.16], [5.231, 5.17, 17.822], [8.352, 4.501, 21.582], [1.351, 1.777, 21.763], [1.342, 9.748, 21.574], [7.067, 0.46, 19.755], [6.599, 9.789, 23.531], [2.568, 8.464, 19.621], [4.852, 9.75, 21.576], [10.101, 4.535, 23.539], [1.212, 10.187, 19.39], [3.097, 2.089, 23.588], [6.602, 5.714, 19.915], [4.75, 3.351, 14.709], [4.842, 4.499, 21.582], [4.846, 3.242, 23.163], [4.538, 7.849, 17.75], [6.597, 4.536, 23.533], [1.39, 6.892, 19.12], [6.234, 6.831, 18.121], [8.965, 7.813, 16.66], [2.763, 5.704, 19.958], [8.345, 7.026, 21.771], [10.098, 0.658, 22.055], [6.596, 2.095, 23.584], [1.347, 8.492, 23.159], [6.596, 0.66, 22.056], [3.099, 7.343, 23.591], [10.096, 9.787, 23.53], [8.348, 1.776, 21.768], [4.754, 10.437, 17.986], [1.388, 1.825, 18.754], [1.349, 3.241, 23.161], [1.347, 4.497, 21.58], [4.361, 6.281, 15.331], [4.215, 1.473, 14.817], [9.144, 8.138, 11.038], [8.698, 3.206, 16.443], [7.372, 2.862, 15.397], [9.886, 3.363, 19.708], [6.103, 6.561, 14.84], [6.655, 5.075, 14.215], [0.748, 0.527, 13.02], [10.471, 9.026, 16.036], [3.671, 4.851, 14.425], [8.343, 7.132, 18.52], [7.054, 7.134, 16.237], [1.928, 2.754, 13.35], [7.87, 9.588, 17.555], [1.514, 2.872, 15.094], [10.413, 3.425, 15.9], [0.66, 5.076, 16.308], [2.102, 4.697, 15.293], [3.548, 7.504, 16.313]]}, "structure_after_r2SCAN": {"cell_angstrom": [10.5, 10.5, 29.0], "elements": "O O Si O O O O O O Si Si O Si Si Si O O O Si O O O Si O O O Si Si O O Si O O O Si O Si O O Si O O O O O Si O Si O Si Si O O Si Si Si O O O O O Si O O O O Si Si O O O O Hf Hf O Hf O O Hf O Hf O O Hf Hf O Hf O Hf O O O O O O Hf O O O O O Hf O Hf O O Hf Hf O O Hf O O O O O O O O O Hf O O O O Hf O O Hf Hf Hf O O Hf O Hf Hf O O O O O Hf O O Ga Al Al O O Al O O O Al O O O O Ga O Al O Al", "tags": "10000100011111010100010000011110100100011101110110011100100100010010101011121212111122212122221111112211112121212221212212112212111122222222112211111111111111111111", "positions_angstrom": [[4.963, 4.591, 10.312], [2.27, 1.735, 8.6], [4.449, 5.534, 6.402], [8.019, 7.15, 5.409], [8.524, 3.012, 6.634], [0.462, 4.398, 10.711], [5.318, 6.712, 5.661], [0.569, 9.319, 8.849], [6.514, 10.289, 7.9], [3.099, 0.818, 9.71], [1.496, 8.504, 16.4], [5.801, 9.059, 9.898], [10.07, 0.61, 11.931], [2.255, 1.133, 12.704], [6.81, 8.898, 8.717], [8.795, 1.244, 12.73], [5.598, 1.404, 6.036], [8.378, 8.889, 9.348], [6.651, 0.181, 6.301], [6.735, 7.722, 7.607], [9.37, 0.597, 8.053], [7.586, 7.715, 11.638], [8.494, 4.187, 7.746], [1.124, 5.967, 8.525], [9.398, 8.479, 7.1], [2.342, 7.92, 7.378], [1.857, 1.486, 7.012], [9.86, 3.255, 10.351], [4.639, 0.94, 10.218], [1.866, 9.669, 17.501], [7.673, 2.007, 11.836], [7.057, 4.287, 8.447], [3.804, 4.928, 12.714], [2.818, 5.676, 6.308], [5.484, 4.293, 8.791], [5.643, 9.589, 12.2], [4.62, 2.615, 6.534], [8.17, 0.663, 5.865], [8.886, 5.684, 7.33], [6.091, 7.975, 12.244], [3.502, 0.428, 13.42], [4.986, 6.977, 11.525], [1.88, 10.378, 6.78], [6.137, 7.723, 13.826], [10.353, 1.737, 10.733], [1.027, 5.863, 10.173], [4.791, 5.529, 7.997], [4.08, 5.632, 11.298], [1.846, 6.965, 17.151], [1.972, 9.331, 8.013], [1.638, 6.504, 7.058], [8.391, 3.283, 11.1], [9.784, 9.646, 11.402], [6.421, 3.34, 14.172], [9.27, 1.555, 6.73], [6.573, 7.714, 5.987], [10.42, 6.955, 10.662], [0.367, 1.914, 6.453], [4.869, 4.063, 5.802], [7.07, 0.89, 10.806], [4.868, 2.918, 8.136], [9.285, 6.987, 6.448], [3.149, 9.836, 9.005], [6.472, 2.518, 12.774], [9.59, 3.572, 8.774], [6.321, 9.27, 5.515], [5.746, -0.065, 10.83], [9.541, 9.507, 8.356], [2.338, 1.055, 11.1], [3.066, 2.214, 6.214], [2.589, 6.004, 10.672], [0.346, 6.641, 6.056], [5.257, 3.452, 19.323], [8.517, 4.523, 19.402], [10.418, 8.08, 19.058], [3.09, 0.137, 22.059], [8.291, 1.354, 17.399], [8.34, 9.229, 21.58], [4.432, 8.678, 19.456], [6.589, 6.824, 23.594], [8.519, 1.416, 19.381], [5.309, 1.827, 18.006], [7.146, 2.789, 19.679], [6.46, 0.257, 17.265], [10.09, 5.384, 22.07], [3.086, 4.01, 23.544], [8.343, 2.72, 23.167], [2.754, 8.369, 15.409], [4.841, 7.972, 23.164], [6.312, 7.856, 19.591], [1.341, 6.501, 21.778], [4.838, 1.255, 21.774], [4.84, 6.503, 21.776], [3.088, 9.261, 23.527], [9.978, 5.865, 16.067], [8.25, 8.607, 19.484], [1.168, 4.524, 18.013], [9.843, -0.085, 19.957], [5.74, 0.399, 15.528], [10.259, 5.429, 20.014], [10.088, 6.823, 23.593], [3.09, 5.384, 22.07], [3.178, -0.107, 19.933], [1.411, 3.274, 19.551], [2.895, 1.555, 16.1], [8.448, 4.078, 17.553], [6.589, 5.387, 22.068], [3.342, 1.04, 18.064], [10.094, 1.57, 23.587], [3.367, 2.671, 19.364], [8.34, 7.974, 23.165], [5.219, 4.652, 17.827], [8.345, 3.979, 21.588], [1.344, 1.254, 21.768], [1.335, 9.226, 21.58], [7.063, -0.038, 19.752], [6.592, 9.266, 23.536], [2.564, 7.972, 19.622], [4.845, 9.227, 21.581], [10.095, 4.013, 23.545], [1.206, 9.704, 19.395], [3.09, 1.567, 23.594], [6.586, 5.214, 19.918], [4.812, 3.09, 14.655], [4.835, 3.977, 21.588], [4.839, 2.72, 23.169], [4.508, 7.334, 17.764], [6.59, 4.013, 23.538], [1.374, 6.406, 19.128], [6.212, 6.314, 18.095], [8.937, 7.352, 16.64], [2.746, 5.209, 19.978], [8.338, 6.503, 21.776], [10.092, 0.135, 22.061], [6.59, 1.573, 23.59], [1.34, 7.97, 23.165], [6.59, 0.138, 22.062], [3.092, 6.821, 23.596], [10.089, 9.264, 23.536], [8.341, 1.254, 21.774], [4.709, 9.914, 17.948], [1.382, 1.339, 18.765], [1.343, 2.719, 23.166], [1.34, 3.975, 21.585], [4.372, 5.931, 15.289], [4.319, 1.218, 14.795], [9.15, 8.097, 11.03], [8.704, 2.807, 16.386], [7.501, 2.753, 15.184], [9.872, 2.859, 19.693], [6.06, 6.32, 14.749], [6.598, 4.902, 13.977], [0.784, 0.497, 13.017], [10.444, 8.579, 16.032], [3.648, 4.519, 14.36], [8.331, 6.649, 18.509], [7.016, 6.701, 16.218], [2.133, 2.608, 13.42], [7.899, 9.122, 17.583], [1.591, 2.523, 15.147], [10.463, 3.006, 15.929], [0.677, 4.674, 16.328], [2.144, 4.365, 15.357], [3.514, 7.061, 16.313]]}, "run_times": ["melt and quench of 2 cells with the learned potential PET-MAD, 64 runs (164 atoms): 2,020 to 6,448 s each on 4 vCPUs (AMD EPYC, Intel Xeon).", "r²SCAN relaxation, 128 runs (164 atoms): 102 to 666 s each on 16 vCPUs (AMD EPYC, Intel Xeon).", "HSE06 single point, 4 runs (164 atoms): 408 to 1,128 s each on 16 vCPUs (AMD EPYC, Intel Xeon)."]}